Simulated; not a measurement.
{"formula": "CuInZrTe3", "space_group": "Cmcm", "property": "plasma frequency and Fermi velocity", "method": {"name": "r²SCAN+rVV10", "program": "The DFT code and BoltzTraP2 26.3.1", "known_error": "In our tests on 28 metals, its plasma frequencies missed the measured ones by 13% in the median and were mostly too high, most of all in the magnets Fe and FeSn, at 1.7 and 2.6 times the measured."}, "notes": ["BoltzTraP2 interpolated the bands from 5460 irreducible k-points. The sums over the Fermi surface are at 300 K, without spin–orbit coupling. The plasma frequency is Drude's, unscreened. All electrons are taken to have one mean free path λ, which isn't calculated. Correlations that make electrons heavier are left out.", "The remaining notes are on the crystal's structure and ground state.", "r²SCAN+rVV10 puts Cu's and Ag's filled d levels too high, so such a compound's gap is typically 0.6 to 1.1 eV too narrow, and can close."], "caution": "Some of these results are doubtful; see the notes after them.", "structure": {"cell": {"a": 4.049, "b": 14.91, "c": 10.705}, "sites": [["Cu", "4c", 0, 0.4676, 0.25], ["In", "4c", 0, 0.7549, 0.25], ["Zr", "4a", 0, 0, 0], ["Te", "4c", 0, 0.077, 0.25], ["Te", "8f", 0, 0.3638, 0.0563]], "relaxed_in": "r²SCAN+rVV10", "starting_structure": "a calculated one from the Open Quantum Materials Database"}, "values": {"plasma_frequency_eV": 0.29, "rms_fermi_velocity_1e5_m_per_s": 2.23, "resistivity_times_mean_free_path_1e-16_ohm_m2": null, "lowest_plasma_frequency_eV": 0.21, "highest_plasma_frequency_eV": 0.37, "resistivity_times_mean_free_path_along_best_axis_1e-16_ohm_m2": 925, "resistivity_times_mean_free_path_along_worst_axis_1e-16_ohm_m2": null}, "ground_state": {"method": "r²SCAN+rVV10", "program": "dft", "energy_above_hull_meV_per_atom": 50, "magnetic_order": "none"}, "notes_on_the_results": {"notes": ["The plasma frequency is 0.37 eV along a, 0.28 along c and 0.21 along b, with a root mean square of 0.29. On their own k-mesh, these sums have 0.018 states per eV and atom at the Fermi level.", "The resistivity times λ is 925 × 10⁻¹⁶ Ω m² along a, 1600 along c and 2700 along b, with a harmonic mean of 1500. A product of over 999 isn't given as a value, since it is only rough, and the k-mesh's noise can make it far too low.", "In this method it has few carriers, whose number rests on a slight overlap of the bands, so these figures are only rough.", "The remaining notes are on the crystal's structure and ground state.", "Spin–orbit coupling takes the ground state's density of states at the Fermi level from 0.04 to 0.07 per eV per atom."]}, "run_times": {"this_property": ["r²SCAN+rVV10 single point with band energies, 16 runs (12 atoms, 144 k-points): from 14 s (bands at 66 k-points) to 83 s (bands at 1,009 k-points) on 16 vCPUs (AMD EPYC), summing to 12 min.", "BoltzTraP2, band interpolation and Boltzmann transport, 5 runs (12 atoms, 6 bands): from 2 s (66 irreducible k-points) to 25 s (2,019 irreducible k-points) on 4 vCPUs (AMD EPYC), summing to 38 s.", "BoltzTraP2, band interpolation and Boltzmann transport (12 atoms, 6 bands, 5,460 irreducible k-points): 85 s on 32 vCPUs (AMD EPYC).", "Together these used 4.0 vCPU-hours."]}}